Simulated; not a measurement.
{"formula": "ScFeZn11", "space_group": "C2/m", "property": "plasma frequency and Fermi velocity", "method": {"name": "r²SCAN", "program": "The DFT code and BoltzTraP2 26.3.1", "known_error": "In our tests on 28 metals, its plasma frequencies missed the measured ones by 13% in the median and were mostly too high, most of all in the magnets Fe and FeSn, at 1.7 and 2.6 times the measured."}, "notes": ["BoltzTraP2 interpolated the bands from 3355 irreducible k-points. The sums over the Fermi surface are at 300 K, without spin–orbit coupling. The plasma frequency is Drude's, unscreened. All electrons are taken to have one mean free path λ, which isn't calculated. Correlations that make electrons heavier are left out.", "These are the figures of the magnetic order that is given, and can change much with that order.", "The remaining notes are on the crystal's structure and ground state.", "r²SCAN puts the magnetic metals Cr, Fe and Co too low in energy beside many of their compounds, so one that has been made can seem unstable, most of all where that element is among its competing phases.", "r²SCAN can give a metal moments that are too large, or that the real one lacks, and can choose the wrong order."], "structure": {"cell": {"a": 5.033, "b": 12.287, "c": 6.618, "beta": 112.31}, "sites": [["Sc", "2a", 0, 0, 0], ["Fe", "2c", 0, 0, 0.5], ["Zn", "2d", 0, 0.5, 0.5], ["Zn", "4e", 0.25, 0.25, 0], ["Zn", "8j", 0.1143, 0.3933, 0.2159], ["Zn", "8j", 0.1651, 0.1727, 0.3522]], "relaxed_in": "r²SCAN", "starting_structure": "a calculated one from the Alexandria database"}, "values": {"plasma_frequency_eV": 2.97, "rms_fermi_velocity_1e5_m_per_s": 3.93, "resistivity_times_mean_free_path_1e-16_ohm_m2": 24.7, "lowest_plasma_frequency_eV": 2.29, "highest_plasma_frequency_eV": 3.65, "resistivity_times_mean_free_path_along_best_axis_1e-16_ohm_m2": 18.0, "resistivity_times_mean_free_path_along_worst_axis_1e-16_ohm_m2": 36.7}, "ground_state": {"method": "r²SCAN", "program": "dft", "energy_above_hull_meV_per_atom": 33, "magnetic_order": "antiferromagnetic"}, "notes_on_the_results": {"notes": ["The plasma frequency is 3.65 eV at 14° from a, 2.82 at 14° from the normal to the ab plane and 2.29 along b, with a root mean square of 2.97. On their own k-mesh, these sums have 0.32 states per eV and atom at the Fermi level.", "The resistivity times λ is 18.0 × 10⁻¹⁶ Ω m² at 11° from a, 25.8 at 11° from the normal to the ab plane and 36.7 along b, with a harmonic mean of 24.7."]}, "run_times": {"this_property": ["r²SCAN single point with band energies, 14 runs (26 atoms, 240 k-points, spin-polarised): from 68 s (bands at 72 k-points) to 4.6 min (bands at 671 k-points) on 16 vCPUs (AMD EPYC), summing to 42 min.", "BoltzTraP2, band interpolation and Boltzmann transport, 4 runs (26 atoms, 18 bands): from 4 s (72 irreducible k-points) to 11 s (1,253 irreducible k-points) on 4 vCPUs (AMD EPYC), summing to 26 s.", "BoltzTraP2, band interpolation and Boltzmann transport (26 atoms, 18 bands, 3,355 irreducible k-points): 33 s on 32 vCPUs (AMD EPYC).", "Together these used 12 vCPU-hours."]}}